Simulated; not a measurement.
{"formula": "Mg3ZrIr4", "space_group": "Im-3m", "property": "Bader charges", "method": {"name": "r²SCAN, with Bader's analysis of the density", "program": "our DFT code", "known_error": "In our tests on over 100 crystals, our DFT code's and VASP's mean charges of an element differed by 0.01 e in the median, and by about 0.3 e at most, in perchlorates, where our DFT code's match a calculation with all the electrons."}, "notes": ["A Bader charge is not an oxidation state: in a salt it's usually smaller, and in an alloy it also counts how the atoms share the space.", "Our own script averages the atoms' charges, and gives any maximum of the density on a bond between two like atoms of a non-metal or metalloid to those atoms.", "Electrons between the atoms, as in an electride, count as an atom's unless the density has a maximum there.", "The values leave out spin–orbit coupling."], "structure": {"cell": {"a": 6.282}, "sites": [["Mg", "6b", 0, 0.5, 0.5], ["Zr", "2a", 0, 0, 0], ["Ir", "8c", 0.25, 0.25, 0.25]], "relaxed_in": "r²SCAN", "starting_structure": "a calculated one from the Alexandria database"}, "values": {"mean_charges_e": {"Mg": 1.62, "Zr": 1.74, "Ir": -1.65}, "mean_basin_volumes_Å3": {"Mg": 4.9, "Zr": 11.6, "Ir": 24.4}}, "ground_state": {"method": "r²SCAN", "program": "our DFT code", "energy_above_hull_meV_per_atom": 24, "magnetic_order": "none"}, "notes_on_the_results": {"notes": ["The remaining notes are on the crystal's structure and ground state.", "Another structure of this formula, one built by analogy with a form of Mg₃ZrCd₄, in space group P4/mmm, lies 17 meV per atom below the crystal."]}, "run_times": {"this_property": ["Our DFT code, r²SCAN single point with Bader charges (8 atoms, 9×9×9 k-mesh): 14 s on 4 vCPUs (Intel Xeon)."]}}